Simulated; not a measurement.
{"formula": "NiCu", "space_group": "P4/mmm", "property": "vacancy", "of": {"defect": "Ni vacancy", "charge": 0}, "method": {"name": "r²SCAN supercell, relaxed in a fixed cell", "program": "our DFT code", "known_error": "In 25 pure metals the vacancy's energy was 0.3 eV from the measured one on average and up to 1.1 eV off; no alloy or metallic compound was checked, and of magnetic compounds only two oxides, whose O vacancies were 0.3 and 0.9 eV too high."}, "notes": ["It is in a ferromagnetic supercell of 64 atoms that repeats every 9.9 Å."], "caution": "Some of these results are doubtful; see the notes after them.", "values": {"formation_energy_with_its_atom_put_in_its_element_eV": 1.06, "the_same_with_no_atom_moved_eV": 1.09, "element_as": "ferromagnetic fcc Ni (space group Fm-3m)", "change_of_net_moment_muB": -0.4}, "structure": {"cell": {"a": 2.484, "c": 3.531}, "sites": [["Ni", "1a", 0, 0, 0], ["Cu", "1d", 0.5, 0.5, 0.5]], "relaxed_in": "r²SCAN", "starting_structure": "an ordered model of a disordered alloy, made by putting other elements into a structure from the Materials Project or the Crystallography Open Database and relaxing it with the learned potential PET-OMat"}, "ground_state": {"method": "r²SCAN", "program": "our DFT code", "energy_above_hull_meV_per_atom": 80, "magnetic_order": "ferromagnetic"}, "repeats": [{"of": "a vacancy", "report": ["Vacancy of Ni, by VASP in r²SCAN, with the atoms where our DFT code left them: 1.04 eV, against ferromagnetic fcc Ni (space group Fm-3m). It changes the crystal's net moment by −0.14 μB. The repeat's moment is on the relaxation's k-points, where our DFT code's is −0.14 μB.", "It ran on the relaxation's k-points, where it gave 1.03 eV, and takes the first calculation's correction for finer ones. Its own bands weren't checked for crowding by electrons or holes.", "The repeat keeps the first calculation's atoms and supercell, so it doesn't show whether a lower form was missed, or test the supercell's size."]}], "notes_on_the_results": {"notes": ["Relaxing moves the nearest atoms: 4 Ni by 0.02 Å outwards on average; 8 Cu by 0.04 Å inwards on average.", "A learned potential (PET-OMat) gave DFT its first guess, and found no other low minimum by pushing the atoms around this vacancy.", "The crystal lies above a mixture that has elemental Ni, so Ni's chemical potential in it may be above the element's, which would raise the energy by as much.", "The remaining notes are on the crystal's structure and ground state.", "Another structure of this formula, one from the Materials Project in space group R-3m, lies 41 meV per atom below the crystal.", "DFT often gives a metal weak moments that the real one lacks, so this one's may not be real."]}, "run_times": {"this_property": ["The learned potential PET-OMat, relaxations of a supercell with a vacancy (63 atoms, 1 defect position): 20 s on 16 vCPUs (Intel Xeon).", "Our DFT code, r²SCAN relaxation in a fixed cell, 2 runs (3×3×3 k-mesh, spin-polarised, 4 steps): 71 s (63 atoms) and 85 s (64 atoms) on 16 vCPUs (AMD EPYC).", "Our DFT code, r²SCAN single point, 2 runs (2 atoms, spin-polarised): 7 s (864 k-points) and 24 s (6,400 k-points) on 4 vCPUs (AMD EPYC).", "Our DFT code, r²SCAN single point, 2 runs (63 atoms, spin-polarised): 49 s (3×3×3 k-mesh) and 3.6 min (200 k-points) on 16 vCPUs (AMD EPYC).", "Together these used 2.0 vCPU-hours.", "Its runs, timed or not, include those on the perfect crystal, but not any shared ones behind its element's energy."]}}